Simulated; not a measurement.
{"step": "Si–H + HCl → Si–Cl + H₂", "site": "a dangling bond on Si, backed by two Si and one Ge (a centre of the Pb family)", "place": "0.9 Å into the Si₀.₇₅Ge₀.₂₅ from interface 1, strained Si₀.₇₅Ge₀.₂₅(001) under SiO₂", "stack": "SiO₂ on strained Si₀.₇₅Ge₀.₂₅(001)", "series": ["a molecule that takes the H off one passivated site (at H106, a dangling bond on Si, backed by two Si and one Ge (a centre of the Pb family)) in a stack of SiO₂ on strained Si₀.₇₅Ge₀.₂₅(001), by the molecule", "the step X–H + HCl → X–Cl + H₂ (X is the site's own atom), at the dangling bonds in a stack of SiO₂ on strained Si₀.₇₅Ge₀.₂₅(001)", "X–H + HCl → X–Cl + H₂ (X is the site's own atom), at the dangling bond that H106 leaves in a stack of SiO₂ on Si(001) (model 3), and in stacks of the same bonding, by the channel's share of Ge"], "model": "The clean cell has 208 atoms and is 10.9 × 10.9 Å in the plane. It repeats 18 Å of Si₀.₇₅Ge₀.₂₅ and 12 Å of amorphous SiO₂, with no vacuum. In the plane the Si₀.₇₅Ge₀.₂₅ has r²SCAN's lattice constant of Si (a = 5.444 Å). The alloy is ordered, but its atoms that bond to the film's anions are all Si, and so are those that bear H. Its band edges are those of a 16-atom cell of another order, which in r²SCAN lay within 0.06 eV (about 10% of the gap) of the mean of six random 64-atom ones. The film is one small, fully bonded network of about 2.2 g/cm³, which stands in for the glass. The channel's atoms with one, two and three bonds to O number 2, 5 and 2 at interface 1, and 2, 5 and 0 at interface 2. The cell has the bonds of a model of SiO₂ on Si(001). That is one of 48 networks that were annealed by switching bonds under a model of springs, with six H atoms on chosen sorts of site. The learned potential PET-MAD relaxed the lowest, and r²SCAN chose among eight for a low energy, a clean gap, a small field in the channel and a usual density. The cell was aged until 47 anneals and pushes with PET-MAD proposed nothing that r²SCAN put 0.01 eV lower. r²SCAN then relaxed its atoms and its period. A real interface has many local structures, and this is only one. The disorder of so small a cell leaves a built-in field of about 0.5 V/nm in the film, in HSE06, which shifts its levels with depth. The alloy's order has two planes of pure Si and two of half Ge in turn, which a trend with depth will follow. The three planes beside interface 2 have no Ge.", "method": "Plane-wave PAW DFT in our DFT code, with waves that fade out about a cutoff of 510 eV and end at 561, the one k-point (¼, ¼, ¼) and 0.01 eV of Gaussian smearing. A model of springs sketched routes for this step, with its possible partners and the sides from which they meet. PET-MAD and another learned potential followed those, and proposed 2 routes. The meta-GGA r²SCAN took a single point at each one's top, and relaxed the ends of each, with all atoms free in a fixed lattice. It ran a climbing-image nudged elastic band of five inner images on 1 of them. The screened hybrid HSE06 then relaxed that route's ends and band again. The values in the double range-separated hybrid HISS are single points on HSE06's structures. The values in r²SCAN+rVV10 and the GGA RPBE are single points on r²SCAN's structures. The periodic images of each stage's fitted dipole are removed by this study's own model of layered dielectrics. Every functional's start, top and end were solved with a search for lower electronic states. This is one step at one site of one model, and another mechanism can be lower. The energies have no vibrations, tunnelling or temperature.", "known_errors": "Against 10 measured activation energies of H₂'s reaction with dangling bonds and of the H's loss, with zero-point terms, HSE06 was 0.35 eV off on average (16% of their size). That missed our marks, but beat predicting no change between like cases. The others' mean misses were: HISS 0.36 eV (17%), r²SCAN 0.39 eV (18%). At the Si and Ge of a channel, its barriers counted from H₂ in the gas were on average 0.33 eV too low (21%), and its energies to free an H atom 0.48 eV too high (18%). Some of the measured barriers count from H₂ dissolved in the oxide, which could move that first error by 0.1 eV (6%) either way. Those are all in Si, SiGe, SiC or SiO₂, and no other material's, passivant's or step's energy was checked. In 162 cases drawn at random, a wider search from another seed found a top over 0.1 eV lower in r²SCAN for 11, by up to 1.05 eV (65% of its barrier). In 124 cases, VASP's r²SCAN barrier on the same structures differed by 0.01 eV on average (0.9%). A site alone was relaxed once from the clean stack's structure, with no search for lower forms. ", "conventions": "The reaction energy is the end's less the start's. Each is this route's own local minimum, with the reactants or the products side by side, and their lowest form can lie well under it. Atoms keep their numbers in the clean stack, but for added ones and the site's own H, which follow those, and z runs across the layers. Each near atom is given in one periodic image, so a bond may cross the cell's edge. An IAO charge is an atom's charge in our DFT code's intrinsic atomic orbitals.", "bonds_in_HSE06": {"broken": ["Si100–H209", "Cl210–H211"], "formed": ["Si100–Cl210", "H209–H211"]}, "barrier_eV": {"HSE06": 0.95, "HISS": 1.08, "r²SCAN": 0.86, "r²SCAN+rVV10": 0.86, "RPBE": 0.81}, "reverse_barrier_eV": {"HSE06": 1.72, "HISS": 1.86, "r²SCAN": 1.72, "r²SCAN+rVV10": 1.72, "RPBE": 1.65}, "reaction_energy_eV": {"HSE06": -0.78, "HISS": -0.77, "r²SCAN": -0.85, "r²SCAN+rVV10": -0.86, "RPBE": -0.84}, "eV over the neutral passivated site alone and HCl in the gas": {"start": {"HSE06": 0.77, "HISS": 0.69, "r²SCAN": 0.52, "r²SCAN+rVV10": 0.23, "RPBE": 1.3}, "top": {"HSE06": 1.71, "HISS": 1.77, "r²SCAN": 1.38, "r²SCAN+rVV10": 1.09, "RPBE": 2.11}, "end": {"HSE06": -0.01, "HISS": -0.09, "r²SCAN": -0.33, "r²SCAN+rVV10": -0.63, "RPBE": 0.46}}, "eV over the neutral passivated site alone and H₂ in the gas": {"start": {"HSE06": 1.12, "HISS": 1.08, "r²SCAN": 1.12, "r²SCAN+rVV10": 1.02, "RPBE": 1.46}, "top": {"HSE06": 2.07, "HISS": 2.16, "r²SCAN": 1.98, "r²SCAN+rVV10": 1.88, "RPBE": 2.27}, "end": {"HSE06": 0.35, "HISS": 0.31, "r²SCAN": 0.26, "r²SCAN+rVV10": 0.16, "RPBE": 0.62}}, "reaction_energy_between_the_separated_parts_eV": {"HSE06": -0.36, "HISS": -0.4, "r²SCAN": -0.6, "r²SCAN+rVV10": -0.79, "RPBE": -0.16}, "agreement_of_the_functionals": {"spread_of_the_barrier": "0.27 eV, or 28% of HSE06's barrier", "all_give_the_reaction_energy_one_sign": true}, "paths": {"HSE06": {"distance_along_it_angstrom": [0.0, 1.47, 2.75, 4.25, 5.19, 7.19, 8.67], "uncorrected_energy_eV": [0.0, 0.17, 0.95, 0.03, 0.13, -0.49, -0.78], "lengths_angstrom": {"Si100–H209": [1.48, 1.49, 1.71, 2.48, 2.46, 2.78, 3.15], "Si100–Cl210": [3.16, 3.12, 2.61, 2.12, 2.11, 2.09, 2.08], "H209–H211": [2.73, 1.67, 0.88, 0.74, 0.74, 0.74, 0.74], "Cl210–H211": [1.29, 1.29, 1.74, 2.25, 2.31, 2.48, 2.75]}}, "r²SCAN": {"distance_along_it_angstrom": [0.0, 1.39, 2.72, 4.41, 5.75, 8.12, 9.84], "uncorrected_energy_eV": [0.0, 0.15, 0.87, 0.01, 0.1, -0.47, -0.85], "lengths_angstrom": {"Si100–H209": [1.48, 1.49, 1.72, 2.52, 2.45, 2.74, 3.17], "Si100–Cl210": [3.17, 3.13, 2.62, 2.12, 2.12, 2.1, 2.09], "H209–H211": [2.71, 1.75, 0.87, 0.74, 0.74, 0.74, 0.74], "Cl210–H211": [1.29, 1.28, 1.76, 2.28, 2.33, 2.73, 2.77]}}}, "hydrogen's_vibrations_in_r²SCAN": {"moving_atoms_with_all_others_held": ["H209", "H211"], "harmonic_modes_per_cm": {"start": [348, 485, 596, 745, 2199, 2741], "top": ["428i", 306, 820, 984, 1377, 2593], "end": [250, 334, 391, 437, 569, 4434]}, "zero_point_energy_to_add_eV": {"barrier": {"H": -0.064, "D": -0.045}, "reverse_barrier": {"H": -0.021, "D": -0.015}, "reaction_energy": {"H": -0.043, "D": -0.031}}}, "rates": {"about": "Estimates as (kT/h) exp(−barrier/kT), with any zero-point term above, and with no entropy or tunnelling. They are for atoms that already lie as at that end, so the supply of a reactant isn't in them. A barrier under 0.15 eV has none, nor has a path with no top between its ends, or an end that is held or that lies over a dip. The isotope ratio is from the harmonic partition functions of the modes above. An error of 0.1 eV is a factor of 18 at 125 °C, and of 6 at 400 °C.", "forward at 125 °C": {"log10_per_second": {"HSE06": 1.7, "HISS": 0.1, "r²SCAN": 2.8, "r²SCAN+rVV10": 2.8, "RPBE": 3.5}, "spread_in_decades": 3.4, "rate_over_that_with_D_for_every_moving_H": 2.1}, "forward at 400 °C": {"log10_per_second": {"HSE06": 6.5, "HISS": 5.5, "r²SCAN": 7.2, "r²SCAN+rVV10": 7.2, "RPBE": 7.6}, "spread_in_decades": 2.1, "rate_over_that_with_D_for_every_moving_H": 1.7}, "reverse at 125 °C": {"log10_per_second": {"HSE06": -8.6, "HISS": -10.4, "r²SCAN": -8.6, "r²SCAN+rVV10": -8.6, "RPBE": -7.7}, "spread_in_decades": 2.7, "rate_over_that_with_D_for_every_moving_H": 2.0}, "reverse at 400 °C": {"log10_per_second": {"HSE06": 0.4, "HISS": -0.6, "r²SCAN": 0.4, "r²SCAN+rVV10": 0.4, "RPBE": 1.0}, "spread_in_decades": 1.6, "rate_over_that_with_D_for_every_moving_H": 1.9}}, "electrons_in_HSE06": {"gap of Si₀.₇₅Ge₀.₂₅, eV": 0.91, "start": {"iao_charges": {"H209": -0.07, "Cl210": -0.16, "H211": 0.24, "Si100": 0.07}}, "top": {"iao_charges": {"H209": -0.03, "Cl210": -0.46, "H211": 0.17, "Si100": 0.29}}, "end": {"iao_charges": {"H209": -0.03, "Cl210": -0.27, "H211": 0.02, "Si100": 0.27}}}, "ends_in_HSE06": {"start": [{"atom": "H209", "bonds_angstrom": {"Si100": 1.478}}, {"atom": "Cl210", "bonds_angstrom": {"H211": 1.29}}, {"atom": "H211", "bonds_angstrom": {"Cl210": 1.29}}, {"atom": "Si100", "bonds_angstrom": {"H209": 1.478, "Si105": 2.322, "Si92": 2.323, "Ge93": 2.369}, "bond_angles_degrees": [99.8, 102.2, 108.8, 114.2, 114.6, 116.4]}], "end": [{"atom": "H209", "bonds_angstrom": {"H211": 0.741}}, {"atom": "Cl210", "bonds_angstrom": {"Si100": 2.077}}, {"atom": "H211", "bonds_angstrom": {"H209": 0.741}}, {"atom": "Si100", "bonds_angstrom": {"Cl210": 2.077, "Si105": 2.293, "Si92": 2.306, "Ge93": 2.424}, "bond_angles_degrees": [99.8, 100.2, 104.7, 112.5, 119.9, 120.0]}]}, "near_atoms_in_HSE06_angstrom": {"start": {"H211": [0.03, 0.0, 2.38], "H209": [0.21, -0.03, -0.35], "Cl210": [-0.38, -1.15, 1.98], "Si100": [1.1, -1.12, -0.81], "O107": [-1.94, 1.0, -1.43], "O108": [-0.67, 2.76, -0.36], "Si97": [-2.19, 2.16, -0.34], "O197": [-2.7, 1.44, 1.02], "Si92": [-0.13, -2.59, -2.11], "Ge93": [2.7, 0.15, -2.01], "Si105": [2.41, -2.14, 0.81], "O174": [2.98, -0.85, 1.67], "Si90": [0.05, 3.09, -1.86], "O172": [1.57, 0.92, 3.22], "O192": [-2.47, 0.17, 3.29], "Si135": [2.65, -0.31, 3.17], "O190": [-1.89, -3.55, 0.64], "O200": [1.92, -3.22, 1.97], "O171": [3.81, 2.15, 0.58], "Si101": [4.35, 1.31, -0.71], "O203": [2.03, 4.12, 0.52], "O157": [0.22, 3.11, 3.43], "O206": [2.04, -1.55, 4.01], "Si127": [1.68, 2.49, 3.65], "O204": [-2.94, -2.54, 2.83], "Si98": [1.22, 4.74, -0.74], "Si117": [1.67, -3.07, 3.57], "Si134": [-3.08, -1.25, 3.79], "Si123": [3.33, 3.53, 1.27], "O188": [2.82, 3.2, 2.76], "O183": [0.15, -3.49, 3.9]}, "top, those over 0.1 Å from the start": {"H211": [0.0, 0.0, 0.0], "H209": [0.34, 0.3, -0.75], "Cl210": [-0.38, -1.04, 1.34], "Si100": [1.14, -1.21, -0.77], "O192": [-2.38, 0.12, 3.24], "O190": [-1.92, -3.66, 0.65]}, "end, those over 0.1 Å from the start": {"H211": [1.01, 1.85, 0.65], "H209": [1.64, 1.45, 0.68], "Cl210": [-0.39, -0.52, 0.57], "Si100": [1.04, -1.31, -0.71], "O107": [-1.98, 1.12, -1.55], "O108": [-0.74, 2.85, -0.38], "Ge93": [2.57, 0.16, -1.87], "Si105": [2.45, -2.26, 0.82], "O172": [1.67, 0.89, 3.28], "O192": [-2.29, 0.08, 3.13], "O171": [3.92, 2.2, 0.61], "O203": [2.12, 4.18, 0.53], "O204": [-2.77, -2.56, 2.81], "Si134": [-2.91, -1.27, 3.77]}}, "run_times": ["r²SCAN relaxation in our DFT code (208 atoms): 37 s on 16 vCPUs (AMD EPYC).", "r²SCAN single point with a search for lower states in our DFT code, 5 runs (208 to 210 atoms): 97 to 372 s each on 16 vCPUs (AMD EPYC, AMD EPYC 9755, Intel Xeon).", "sketches of the reaction's routes from a model of springs: 4 s on 2 vCPUs (AMD EPYC).", "searches for saddles and their ends with a learned potential, and not DFT (210 atoms): 73 s on one shared H100.", "r²SCAN single point in our DFT code, 2 runs (210 atoms): 55 to 93 s each on 16 vCPUs (Intel Xeon, Intel Xeon 6975P-C).", "r²SCAN relaxation of a reaction's end in our DFT code, 5 runs (208 to 210 atoms): 103 to 530 s each on 16 vCPUs (AMD EPYC, Intel Xeon).", "search of the reaction's routes with the learned potential PET-MAD (210 atoms): 636 s on 16 vCPUs (Intel Xeon).", "r²SCAN elastic band in our DFT code (210 atoms): 858 s on 16 vCPUs (Intel Xeon).", "HSE06 relaxation in our DFT code (208 atoms): 221 s on 16 vCPUs (AMD EPYC).", "HSE06 single point with a search for lower states in our DFT code, 2 runs (208 to 210 atoms): 31 to 34 s each on one H100.", "HSE06 relaxation of a reaction's end in our DFT code, 3 runs (208 to 210 atoms): 374 to 446 s each on 16 vCPUs (Intel Xeon, Intel Xeon Platinum 8488C).", "HSE06 elastic band in our DFT code (210 atoms): 1,723 s on 32 vCPUs (AMD EPYC).", "HSE06 single point with a search for lower states in our DFT code, 3 runs (208 to 210 atoms): 445 to 942 s each on 32 vCPUs (AMD EPYC, Intel Xeon).", "HISS single point with a search for lower states in our DFT code, 4 runs (208 to 210 atoms): 411 to 581 s each on 32 vCPUs (AMD EPYC, Intel Xeon).", "HISS single point with a search for lower states in our DFT code (208 atoms): 58 s on one H200.", "RPBE single point with a search for lower states in our DFT code, 5 runs (208 to 210 atoms): 51 to 240 s each on 16 vCPUs (AMD EPYC, AMD EPYC 9755, Intel Xeon).", "r²SCAN+rVV10 single point with a search for lower states in our DFT code, 5 runs (208 to 210 atoms): 75 to 478 s each on 16 vCPUs (AMD EPYC, AMD EPYC 9R45, Intel Xeon).", "r²SCAN displacements of hydrogen in our DFT code, 3 runs (210 atoms): 321 to 627 s each on 16 vCPUs (AMD EPYC, Intel Xeon)."]}